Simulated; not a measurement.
{"formula": "BaRuZnGa2", "space_group": "P4/mmm", "property": "Mössbauer parameters", "of": {"nucleus": "99Ru"}, "method": {"name": "r²SCAN", "program": "dft", "known_error": "In our tests its isomer shifts missed 11 measured ones by 0.06 mm/s on average, of a range of 1.9."}, "notes": ["The parameters are for atoms at rest. Velocities are for the γ ray of 89.4 keV. The coupling is eQVzz, for the excited level's tabulated quadrupole moment Q of +231 mb (Stone, IAEA, INDC(NDS)-0833, 2021).", "The isomer shift is against Ru metal, from the density at the nucleus by a straight line that is fitted to the measured shifts of 11 sites. Four of those are complex ions, which we calculated in salts of our own choice. We haven't compared this nucleus's calculated couplings with measured ones."], "caution": "Some of these results are doubtful; see the notes after them.", "values": {"sites": {"Ru": {"isomer_shift_mm_per_s": -0.24, "quadrupole_coupling_mm_per_s": -0.11, "Vzz_1e21_V_per_m2": -1.37, "asymmetry": 0, "Vzz_axis": "along c (towards a neighbouring Zn)"}}}, "structure": {"cell": {"a": 4.805, "c": 4.948}, "sites": [["Ba", "1a", 0, 0, 0], ["Ru", "1d", 0.5, 0.5, 0.5], ["Zn", "1c", 0.5, 0.5, 0], ["Ga", "2e", 0, 0.5, 0.5]], "relaxed_in": "r²SCAN", "starting_structure": "a calculated one from the Open Quantum Materials Database"}, "ground_state": {"method": "r²SCAN", "program": "dft", "energy_above_hull_meV_per_atom": 0, "magnetic_order": "none"}, "notes_on_the_results": {"notes": ["At Ru, a coarser mesh of k-points changes the quadrupole coupling by 0.02 mm/s.", "By Löwdin's projections, Ru's d orbitals hold 7.64 electrons, and dxy + dx²−y² − (dxz + dyz)/2 − dz² is −0.22, with z along the axis of Vzz. These counts move charge from anions to cations, so they compare only between sites with like neighbours, and to about 0.03 electron. A positive imbalance makes Vzz more positive, but uneven p orbitals, which aren't counted, often outweigh it."]}, "run_times": {"this_property": ["r²SCAN single point with electric field gradients, 2 runs (5 atoms): 22 s (1,600 k-points) and 41 s (3,528 k-points) on 4 vCPUs (AMD EPYC).", "r²SCAN single point (5 atoms, 700 k-points): 17 s on 4 vCPUs (AMD EPYC).", "Together these used 5.3 vCPU-minutes."]}}